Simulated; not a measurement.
{"formula": "In8Sn3", "space_group": "C2/m", "property": "orbital make-up of the electronic states", "method": {"name": "r²SCAN, with Löwdin's projections of the states", "program": "our DFT code", "known_error": "In our tests on 61 crystals, our DFT code and VASP agreed within 0.05 eV on a centre and 1 point on a share nine times in ten, but another choice of orbitals often changes a share by 10 to 60% of itself, and typically moves a centre by 0.1 eV, or by 0.3 for an early metal's d and 0.7 for a metal's p."}, "notes": ["Our DFT code projects the states on free atoms' orbitals, made orthogonal by Löwdin's method, and our own script averages over energy, so counts and shares are approximate.", "A shell's centre is the mean energy of the middle 80% of its filled states, over all its element's atoms, and its marks are the means around their 10% and 90% points. Its count includes its share of the bonds, so a formally empty shell has one too.", "Energies are from the Fermi level, and states are counted down to −17 eV. A shell may have gaps between its marks, so its centre is a mean and needn't be a level. Weight in a distant band can pull a mark far out, and the centre too.", "Densities of states are of both spins, and are converged to about 5%, except beside narrow peaks and in dips. Those at the Fermi level are averaged over about 0.1 eV, so beside a steep edge they take in its tail.", "The rest of the states lies in shells that aren't named, such as most elements' outer s, or in no orbital, as between the atoms.", "These states are calculated without spin–orbit coupling, which would split In 5p and Sn 5p.", "The remaining notes are on the crystal's structure and ground state.", "r²SCAN puts grey tin, the reference for Sn, about 0.1 eV per atom too far below white tin, the metal (against the real difference in Mehl et al., arXiv:2010.07168). So a metal's formation energy can be about 0.1 eV too high for each Sn atom, as our fit to measured intermetallics also finds, with a wide scatter. That changes its energy above the hull only where elemental Sn is a competing phase."], "caution": "The crystal's structure or ground state is in some doubt; see the notes after the results.", "structure": {"cell": {"a": 10.237, "b": 4.458, "c": 13.722, "beta": 110.04}, "sites": [["In", "4i", 0.1802, 0, 0.2735], ["In", "4i", 0.2713, 0, 0.9083], ["In", "4i", 0.3634, 0, 0.5426], ["In", "4i", 0.4544, 0, 0.1808], ["Sn", "2a", 0, 0, 0], ["Sn", "4i", 0.0909, 0, 0.6396]], "relaxed_in": "r²SCAN", "starting_structure": "a calculated one from the Alexandria database"}, "values": {"filled_shells": {"In 5s": {"electrons_per_atom": 1.3, "centre_eV": -4.55, "lower_mark_eV": -8.4, "upper_mark_eV": -1.0}, "In 5p": {"electrons_per_atom": 1.7, "centre_eV": -3.78, "lower_mark_eV": -8.6, "upper_mark_eV": -0.6}, "Sn 5s": {"electrons_per_atom": 1.6, "centre_eV": -6.53, "lower_mark_eV": -9.4, "upper_mark_eV": -1.9}, "Sn 5p": {"electrons_per_atom": 2.3, "centre_eV": -3.02, "lower_mark_eV": -7.1, "upper_mark_eV": -0.5}}, "states_at_the_fermi_level_per_eV_per_atom": 0.44, "mean_states_per_eV_per_atom_in_ranges_from_the_fermi_level": {"−1.5 to 0 eV": 0.46, "−0.3 to 0 eV": 0.42, "0 to 0.3 eV": 0.48, "0 to 1.5 eV": 0.49}, "shares_at_the_fermi_level_percent": {"In 5p": 45, "Sn 5p": 27, "In 5s": 21, "Sn 5s": 5, "the rest": 3}, "states_at_the_fermi_level_per_eV_per_atom_of_its_element": {"In 5s": 0.12, "In 5p": 0.27, "Sn 5s": 0.079, "Sn 5p": 0.43}}, "ground_state": {"method": "r²SCAN", "program": "our DFT code", "energy_above_hull_meV_per_atom": 75, "magnetic_order": "none"}, "notes_on_the_results": {"notes": ["Within 1.5 eV of the Fermi level the density of states, per eV and atom and averaged over about 0.1 eV, is highest (0.53) at +1.40 eV. Within 1.5 eV of the Fermi level it is lowest (0.42) at −0.40 eV.", "The remaining notes are on the crystal's structure and ground state.", "The crystal's relaxation moved far from the starting structure."]}, "run_times": {"this_property": ["Our DFT code, r²SCAN single point with density of states (11 atoms, 9×9×9 k-mesh, 16×16×16 k-mesh for the density of states): 3.0 min on 16 vCPUs (Intel Xeon)."]}}